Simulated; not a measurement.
{"formula": "K3SbCl7", "space_group": "Cm", "property": "relaxed structure and formation energy", "method": {"name": "r²SCAN+rVV10", "program": "dft"}, "notes": ["The values with spin–orbit coupling rest on a further run, with no atom moved and the spins started along c. All the others leave it out.", "The hull is built from a list of measured and predicted phases of these elements, in the same method. Most of those were relaxed by a learned potential and then loosely by DFT, which in a few left the potential's cell as it was.", "A label such as K1 counts that element's sites, in the structure's order.", "The formation energy is relative to bcc K, rhombohedral Sb and Cl₂ molecules.", "Our list of phases has no other structure of this formula, so none was compared.", "Its gap is called direct or indirect in the zone of the magnetic cell, which is twice as large as the crystal's primitive cell and folds its bands.", "r²SCAN+rVV10 can choose the wrong magnetic order, or give one to a crystal that really has none."], "caution": "Some of these results are doubtful; see the notes after them.", "values": {"formation_energy_eV_per_atom": -1.66, "energy_above_hull_meV_per_atom": 82, "cohesive_energy_eV_per_atom": 3.0, "band_gap_eV": 0.35, "gap_is_direct": false, "least_direct_gap_eV": 0.44, "density_g_per_cm3": 2.46, "volume_Å3_per_atom": 29.92, "magnetic_order": "antiferromagnetic", "kind_of_order_is_decided_in_this_method": false, "net_moment_μB_per_formula_unit": 0.0, "formation_energy_with_spin_orbit_eV_per_atom": -1.657, "band_gap_with_spin_orbit_eV": 0.35, "dimensions_of_bonding": 3, "is_polar": true, "nearest_neighbours_Å": {"Sb–Cl": 2.47, "K–Cl": 2.93}, "neighbours": {"K1": "9 Cl (3 at 3.00 to 3.17 and 6 at 3.59 to 3.75 Å) [2 more Cl at 4.33 Å]", "K2": "7 Cl at 2.93 to 3.68 Å [1 more Cl at 4.17 Å]", "Sb": "6 Cl at 2.47 to 2.62 Å [SbCl₆ octahedron, angles 88 to 96°]", "Cl1 and Cl2": "1 Sb at 2.47 to 2.62 Å and 3 K at 3.11 to 3.17 Å", "Cl3": "3 K (2 at 2.93 and 1 at 3.00 Å)", "Cl4": "1 Sb at 2.52 Å and 3 K (1 at 3.12, 1 at 3.59 and 1 at 3.68 Å)", "Cl5": "1 Sb at 2.53 Å and 4 K at 3.23 to 3.75 Å"}, "lowest_mixture_of_other_formulas": [{"formula": "KSbCl6", "space_group": "C2/c", "share_of_atoms": 0.364, "formation_energy_eV_per_atom": -1.339, "structure_is_from": "the Materials Project"}, {"formula": "K2SbCl5", "space_group": "P2_1/c", "share_of_atoms": 0.364, "formation_energy_eV_per_atom": -1.736, "structure_is_from": "the Materials Project"}, {"formula": "KCl", "space_group": "Fm-3m", "share_of_atoms": 0.273, "formation_energy_eV_per_atom": -2.288, "structure_is_from": "the Materials Project"}], "energy_above_that_mixture_meV_per_atom": 82}, "structure": {"cell": {"a": 9.003, "b": 9.973, "c": 7.593, "beta": 105.1}, "sites": [["K", "2a", 0, 0, 0], ["K", "4b", 0.0094, 0.2725, 0.5417], ["Sb", "2a", 0.4821, 0, 0.039], ["Cl", "2a", 0.3262, 0, 0.2861], ["Cl", "2a", 0.6418, 0, 0.8189], ["Cl", "2a", 0.9064, 0, 0.5903], ["Cl", "4b", 0.1463, 0.3126, 0.2078], ["Cl", "4b", 0.3124, 0.1777, 0.8483]], "relaxed_in": "r²SCAN+rVV10", "before_relaxation": {"source": "a calculated one from the Alexandria database", "space_group": "Cm", "cell": {"a": 10.626, "b": 9.958, "c": 7.898, "beta": 114.96}, "sites": [["K", "2a", 0, 0, 0], ["K", "4b", 0.0117, 0.2764, 0.5345], ["Sb", "2a", 0.4951, 0, 0.0243], ["Cl", "2a", 0.3448, 0, 0.2093], ["Cl", "2a", 0.6554, 0, 0.8554], ["Cl", "2a", 0.9608, 0, 0.6074], ["Cl", "4b", 0.1384, 0.3091, 0.2344], ["Cl", "4b", 0.3499, 0.181, 0.8022]]}}, "notes_on_the_results": {"notes": ["DFT reaches this structure both by itself and after a learned potential has taken the relaxation's first steps. No distortion of lower symmetry was looked for, except any that an order of spins or orbitals brings, so the crystal may be unstable against one.", "The crystal's relaxation moved far from the starting structure.", "The magnetic order is undecided, since the lowest states are too close to rank with confidence.", "The gap depends on the order: in r²SCAN+rVV10 and on the same k-points, another state, with a net moment of 1.0 μB per formula unit, has a gap that is 0.15 eV narrower.", "In r²SCAN+rVV10, a gap as narrow as this crystal's is often half the real one, or less.", "By the formula's charges, its Sb has a partly filled s shell, so in the real crystal those ions may split into two valences, and have no moments. In our tests the lowest forms of BaBiO₃, SrBiO₃ and BiO₂ had two Bi sites and no moments."], "on_the_method": {"known_error": "On compounds with a large volume per atom in our tests, it missed measured formation enthalpies by 0.06 eV per atom and volumes by 1.7% on average. Its competing phases and elements may have used any of our builds. Put on one zero, their energies agreed within 0.13 meV per atom in nine of ten, but about one magnetic run in fifty ended in another state."}}, "run_times": {"relaxation_and_ground_state": ["The learned potential PET-MAD, first guess at the structure, which DFT may not use (11 atoms): 12 s on 4 vCPUs (Intel Xeon).", "r²SCAN+rVV10 single point, 7 runs (11 atoms): from 21 s (45 k-points, light settings) to 50 s (32 k-points, spin-polarised) on 4 vCPUs (Intel Xeon), summing to 4.2 min.", "r²SCAN+rVV10 single point, 13 runs (spin-polarised): from 7 s (22 atoms, 24 k-points, light settings) to 78 s (22 atoms, 64 k-points) on 16 vCPUs, summing to 4.2 min.", "r²SCAN+rVV10 relaxation, 3 runs (11 atoms, spin-polarised): from 10 s (32 k-points, 2 steps) to 35 s (60 k-points, 6 steps) on 16 vCPUs (Intel Xeon), summing to 79 s.", "r²SCAN+rVV10 single point with band energies, 3 runs (22 atoms, spin-polarised): from 38 s (24 k-points, bands at 12 k-points) to 1.8 min (64 k-points, bands at 141 k-points) on 16 vCPUs (Intel Xeon), summing to 4.0 min.", "r²SCAN+rVV10+SOC single point with band energies (22 atoms, 24 k-points, bands at 12 k-points): 86 s on 16 vCPUs (Intel Xeon).", "Together these used 3.2 vCPU-hours."]}}